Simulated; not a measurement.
{"formula": "CuInAl", "space_group": "P4/nmm", "property": "electric field gradients and quadrupole couplings", "method": {"name": "r²SCAN", "program": "dft", "known_error": "In our tests on 74 crystals, 83 quadrupole couplings of various elements lay typically 10% from the measured ones, and within 25% four times in five, though small ones can be far off."}, "notes": ["Spin–orbit coupling is left out, which can move the gradients at and beside In. In our tests it moved some heavy elements' by next to nothing, and Bi's in Bi₂Se₃ by over half."], "caution": "Some of these results are doubtful; see the notes after them.", "structure": {"origin_choice": 2, "cell": {"a": 4.254, "c": 6.009}, "sites": [["Cu", "2c", 0.25, 0.25, 0.2794], ["In", "2a", 0.75, 0.25, 0], ["Al", "2b", 0.75, 0.25, 0.5]], "relaxed_in": "r²SCAN", "starting_structure": "a calculated one from the Open Quantum Materials Database"}, "values": {"sites": null}, "ground_state": {"method": "r²SCAN", "program": "dft", "energy_above_hull_meV_per_atom": 55, "magnetic_order": "none"}, "notes_on_the_results": {"notes": ["The gradients are for atoms at rest. Vzz is the tensor's principal value of largest size, in 10²¹ V/m², and η its asymmetry. C_Q is the size of eQVzz/h, for ⁶³Cu, which has spin 3/2 and Q = −220 mb (Stone, IAEA, INDC(NDS)-0833, 2021). None is given as a value, since a gradient at Cu didn't settle.", "The gradient at Cu didn't settle, since its Vzz of about −0.05 changes by 0.06 on a coarser mesh of k-points.", "Vzz at other sites: In −3.23, Al +0.69.", "At another element's site that isn't called unsure, a coarser mesh of k-points may change the gradient by up to a quarter, or by 0.04 × 10²¹ V/m² where it is small."]}, "run_times": {"this_property": ["r²SCAN single point with electric field gradients (6 atoms, 3,528 k-points): 9 s on 16 vCPUs (AMD EPYC).", "r²SCAN single point with electric field gradients (6 atoms, 1,694 k-points): 13 s on 4 vCPUs (AMD EPYC).", "Together these used 3.3 vCPU-minutes."]}}